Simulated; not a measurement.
{"formula": "K3PaSe4", "space_group": "Cmmm", "property": "spin–orbit splittings at the band edges", "method": {"name": "r²SCAN with spin–orbit coupling", "program": "dft", "known_error": "In our tests on 11 semiconductors with no atom heavier than tellurium, r²SCAN's split-off energies were typically 5% under the measured ones (in Carrier and Wei, arXiv:cond-mat/0403409), while its gaps are usually too narrow, and its spin splittings have had only one test against measurement (Sakano et al., arXiv:1205.3005)."}, "notes": ["The bands, and so the gap, were made self-consistent with spin–orbit coupling, with no atom moved.", "The crystal has an inversion, which with time reversal keeps every level twofold, so no band's spins are split.", "Coordinates of k are in the reciprocal axes of the conventional cell.", "The remaining notes are on the crystal's structure and ground state.", "Few compounds of Pa have been made, so a missing competing phase is likelier than usual.", "The gap in r²SCAN+rVV10 is typically 20 to 30% too narrow, by our tests.", "With spin–orbit coupling a gap in r²SCAN+rVV10 is usually too narrow, so it needn't be nearer the real one than the gap without."], "caution": "The crystal's structure or ground state is in some doubt; see the notes after the results.", "values": {"r²SCAN_gap_without_the_coupling_eV": 1.37, "r²SCAN_gap_with_the_coupling_eV": 1.12, "valence_top_at": "zone-boundary point k = (0, 1, 0)", "conduction_bottom_at": "near k = (0.58, 0.25, 0.5)", "valence_spin_splitting_meV": 0, "valence_spin_splitting_coefficient_α_eV_Å": 0, "conduction_spin_splitting_meV": 0, "conduction_spin_splitting_coefficient_α_eV_Å": 0}, "structure": {"cell": {"a": 9.173, "b": 12.664, "c": 4.34}, "sites": [["K", "2a", 0, 0, 0], ["K", "4f", 0.25, 0.25, 0.5], ["Pa", "2b", 0.5, 0, 0], ["Se", "4h", 0.294, 0, 0.5], ["Se", "4i", 0, 0.288, 0]], "relaxed_in": "r²SCAN+rVV10", "starting_structure": "a calculated one from the Open Quantum Materials Database"}, "ground_state": {"method": "r²SCAN+rVV10", "program": "dft", "energy_above_hull_meV_per_atom": 34, "magnetic_order": "none"}, "notes_on_the_results": {"notes": ["Without the coupling, the conduction edge at the zone-boundary point k = (0, 1, 0.5) has three levels within 256 meV. With it, the second pair of levels there lies 455 meV higher than the first, and the third 699 meV higher. The closest fit to one threefold level has a split-off energy of 546 meV. That doesn't count as a value, since they may be unrelated f levels of Pa.", "Without the coupling, the valence edge isn't a threefold level that lies clear of the other bands, so it gets no split-off energy.", "The remaining notes are on the crystal's structure and ground state.", "The crystal lies 34 meV per atom above another structure of this formula, one built by analogy with a form of K₃USe₄, in space group P2/c."]}, "run_times": {"this_property": ["r²SCAN single point, 2 runs (8 atoms): 7 s (40 k-points) and 12 s (144 k-points) on 4 vCPUs (AMD EPYC).", "r²SCAN single point with band energies, 2 runs (8 atoms, 40 k-points): 11 s (bands at 21 k-points) and 14 s (bands at 72 k-points) on 4 vCPUs (AMD EPYC).", "r²SCAN+SOC single point with band energies (8 atoms, 40 k-points, with a search for the band edges over many further k-points): 6 s on 16 vCPUs (AMD EPYC).", "Together these used 4.5 vCPU-minutes."]}}